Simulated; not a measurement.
{"formula": "RbY(SO4)2", "space_group": "P2/c", "property": "refractive index and optical absorption", "method": {"name": "r²SCAN by independent particles, moved to HSE06's gap, without excitons, local fields, phonons or spin–orbit coupling", "program": "dft", "known_error": "In our tests on 54 crystals with direct gaps over 1.2 eV, it missed the refractive index measured below the gap by 3% on average, while Abbe numbers were about a quarter too high, and absorption near the edge was often only half the measured."}, "notes": ["The onsets share the error of HSE06's gap. In our tests on 19 crystals other than halides to which it gave over 6 eV, HSE06 missed the measured gap, mostly an edge of absorption, by 0.65 eV on average, and was usually too narrow.", "Coordinates of k are in the reciprocal axes of the conventional cell.", "The remaining notes are on the crystal's structure and ground state.", "The gap in r²SCAN is typically 20 to 30% too narrow, by our tests."], "structure": {"cell": {"a": 8.809, "b": 5.151, "c": 7.686, "beta": 95.67}, "sites": [["Rb", "2e", 0, 0.19, 0.25], ["Y", "2f", 0.5, 0.1064, 0.25], ["S", "4g", 0.2831, 0.319, 0.8421], ["O", "4g", 0.1421, 0.3125, 0.9234], ["O", "4g", 0.2777, 0.1497, 0.685], ["O", "4g", 0.3225, 0.4119, 0.2965], ["O", "4g", 0.4166, 0.2075, 0.9579]], "relaxed_in": "r²SCAN", "starting_structure": "a guess, made by putting other elements into another crystal's structure, and relaxing or resizing it with learned potentials"}, "values": {"refractive_index_at_long_wavelengths": 1.61, "electronic_permittivity": 2.59, "refractive_index_at_589_nm": 1.62, "refractive_index_at_589_nm_by_polarisation": {"at 24° from c": 1.59, "along b": 1.63, "at 18° from a": 1.64}, "birefringence_at_long_wavelengths": 0.042, "birefringence_at_589_nm": 0.044, "abbe_number": 77, "onset_of_direct_absorption_at_1_per_μm_eV": 7.93, "onset_above_band_gap_eV": 0.08, "onset_of_direct_absorption_at_10_per_μm_eV": 8.0, "direct_absorption_at_589_nm_per_μm": 0, "efficiency_of_an_ideal_solar_cell_0.5_μm_thick_by_direct_absorption_percent": 0.0}, "ground_state": {"method": "r²SCAN", "program": "dft", "energy_above_hull_meV_per_atom": 0, "magnetic_order": "none"}, "notes_on_the_results": {"notes": ["Every transition is moved up by 1.30 eV, which makes the least direct gap 7.86 eV, as in HSE06. That is also its band gap.", "The transition across r²SCAN's least direct gap, at the zone-boundary point k = (0.5, 0, 0), is forbidden or nearly so: its Kane energy 2|p|²/m is under 0.01 eV. The first transition at that point whose mean Kane energy is 1 eV or more lies 1.16 eV higher.", "Some polarisation reaches 1 per μm at 7.92 eV, and at 8.02 eV all of them do, a spread of 0.09 eV. The first polarisation lies along b and the last perpendicular to the ab plane, 90° apart.", "Up to 15 eV, the mean ε₂, smoothed by 0.1 eV, has peaks of 0.71 at 8.2 eV, 1.9 at 9.5 eV and 3.5 at 11.4 eV."]}, "run_times": {"this_property": ["HSE06 single point with band energies (24 atoms, 18 k-points, bands at 8 k-points): 25 s on 16 vCPUs (Intel Xeon).", "r²SCAN single point with independent-particle optics (24 atoms, 48 k-points, 24-point k-mesh for the optics, 174 bands, k·p interpolation between the k-points): 2.8 min on 4 vCPUs (Intel Xeon).", "r²SCAN single point with independent-particle optics (24 atoms, 48 k-points, 1 k-point for the optics, 65 empty bands): 51 s on 4 vCPUs (Intel Xeon).", "Together these used 21 vCPU-minutes."]}}